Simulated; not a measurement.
{"formula": "CaAgSbTe3", "space_group": "P2_1/m", "property": "point defect", "of": {"defect": "Ag vacancy"}, "method": {"name": "r²SCAN+rVV10 supercell at one k-point, searched from several starting structures in PBEsol, corrected for its size, and set against HSE06's band edges", "program": "VASP 6.6.1, with our DFT code for the band edges and the permittivity, and pydefect 0.10.1 for the correction"}, "notes": ["Charges from +1 to −1 were calculated, in a supercell of 48 atoms whose images lie 11.6 Å apart. There, at one mean-value k-point, away from Γ, VASP relaxed seven defect structures with PBEsol, and then, with r²SCAN+rVV10, the best at each charge that the defect held. A relaxation stops, often at its first step in the second functional, once it is predicted to gain under 4 meV more in the first or 8 meV in the second, and that gain is counted. One that runs out of steps may have up to 50 meV left. The size correction (after Kumagai and Oba) uses a static permittivity of 28 to 100 by axis.", "The remaining notes are on the crystal's structure and ground state.", "r²SCAN+rVV10 puts Cu's and Ag's filled d levels too high, so such a compound's gap is typically 0.6 to 1.1 eV too narrow, and can close.", "With spin–orbit coupling a gap in r²SCAN+rVV10 is usually too narrow, so it needn't be nearer the real one than the gap without."], "caution": "Some of these results are doubtful; see the notes after them.", "values": {"host_band_gap_eV": 1.22, "stable_charges": [0, -1], "transition_levels": [{"charges": "0/-1", "above_valence_band_eV": 0.0, "below_conduction_band_eV": 1.21, "kind": "shallow acceptor"}], "formation_energy_with_fermi_level_at_valence_band_top_eV": {"0": 0.78, "-1": 0.79}, "formation_energy_with_fermi_level_in_mid_gap_eV": 0.18, "growth_for_these_energies": {"favours_the_defect": "most", "chemical_potentials_from_elements_at_0_K_eV": {"Ag": -0.06}, "in_equilibrium_with": ["the phases into which the crystal would decompose, in its place", "solid Ag₂Te from the Materials Project", "solid Sb₂Te₃ from the Materials Project", "solid AgSb₆Te₁₀ (structure by analogy)"]}, "opposite_growth": {"chemical_potentials_from_elements_at_0_K_eV": {"Ag": -0.01}, "in_equilibrium_with": ["the phases into which the crystal would decompose, in its place", "elemental Sb", "solid Ag₂Te from the Materials Project", "solid Sb₂Te₃ from the Materials Project"], "adds_to_formation_energy_eV": 0.05}}, "structure": {"cell": {"a": 8.771, "b": 4.334, "c": 9.632, "beta": 102}, "sites": [["Ag", "2e", 0.0758, 0.25, 0.0797], ["Ca", "2e", 0.1802, 0.25, 0.7575], ["Sb", "2e", 0.6698, 0.25, 0.6532], ["Te", "2e", 0.0972, 0.25, 0.3831], ["Te", "2e", 0.5792, 0.25, 0.3379], ["Te", "2e", 0.7372, 0.25, 0.9901]], "relaxed_in": "r²SCAN+rVV10", "starting_structure": "a calculated one from the Alexandria database"}, "ground_state": {"method": "r²SCAN+rVV10", "program": "our DFT code", "energy_above_hull_meV_per_atom": 73, "magnetic_order": "none"}, "notes_on_the_results": {"notes": ["Aligned by the mean electrostatic potential, HSE06's valence-band top lies 0.26 eV below r²SCAN+rVV10's, and its conduction-band bottom 0.06 eV above r²SCAN+rVV10's, whose gap is 0.90 eV with the supercell's settings. These values leave out spin–orbit coupling, which narrows the ground state's gap by 0.22 eV. Unless it is said below, a deep level stays put while those edges move, so its depth changes by that edge's shift.", "The level (0/−1) is shallow: no deeper state of its hole was found by a search that began in PBEsol, and a hydrogen-like model with a calculated band mass of 0.52 free-electron masses binds it by under 0.01 eV.", "At a charge of −1, its 2 nearest Ag (at first 2.82 Å away) move about 0.15 Å inwards, its 4 nearest Te (at first 2.88 to 2.92 Å away) move by under 0.05 Å on average, and its nearest Ca (at first 3.41 Å away) moves about 0.1 Å inwards.", "These energies put the crystal 73 meV per atom above its competing phases of other formulas, so it is taken as level with them, which narrows the chemical potentials' range or fixes them.", "With the Fermi level less than 0.43 eV below the conduction-band bottom its energy is below zero, so it would form until it had pushed the Fermi level back. No growth is in equilibrium with so unstable a crystal. Its own atoms' chemical potentials are on average 0.07 eV higher than those that are used, and one element's may be many times that, which would shift the formation energies, but not the levels."], "on_the_method": {"known_error": "This sort of defect wasn't checked systematically, but donors' levels deeper than 0.1 eV were 0.4 eV from measured ones on average, and anion vacancies' 0.6 eV; formation energies were 0.5 eV off for Schottky and Frenkel pairs, nearly all in halides, and a like calculation of neutral oxygen vacancies was 0.8 eV off."}}, "run_times": {"this_property": ["Our DFT code, r²SCAN single point, 2 runs (12 atoms): 12 s (30 k-points) and 23 s (120 k-points) on 4 vCPUs (AMD EPYC).", "Our DFT code, r²SCAN single point with band energies (12 atoms, 72 k-points, bands at 92 k-points): 21 s on 16 vCPUs (AMD EPYC).", "Our DFT code, r²SCAN single point with band energies, 3 runs (12 atoms): from 26 s (72 k-points, bands at 21 k-points) to 33 s (70 k-points, bands at 4 k-points) on 4 vCPUs, summing to 88 s.", "Our DFT code, HSE06 single point with band energies (12 atoms, 48 k-points, bands at 4 k-points): 3.1 min on 16 vCPUs (AMD EPYC).", "Our DFT code, HSE06 single point (12 atoms, 48 k-points): 1.9 min on 16 vCPUs (AMD EPYC).", "Our DFT code, r²SCAN DFPT Γ-point phonons, permittivity and Born charges with their ground state (12 atoms, 72 k-points, 216-point k-mesh for the density and further k-points of its own for the field's response): 8.4 min on 16 vCPUs (Intel Xeon).", "pydefect, finite-size charge corrections, 6 runs: 2 to 4 s each on 4 vCPUs (Intel Xeon), summing to 17 s.", "Its runs, timed or not, include those on the perfect crystal, and any on an element, but not those behind its hull of competing phases."]}}